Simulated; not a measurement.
{"formula": "Sr3O2(AsO4)", "space_group": "Cmc2_1", "property": "a calculation that gave no result", "of": {"calculation": "a fit to the energies of spin orders", "settings": {"transition": "Néel"}}, "method": {"name": "a fit to the energies of spin orders, for the crystal as relaxed in r²SCAN", "program": "The DFT code for the ground state"}, "notes": ["The remaining notes are on the crystal's structure and ground state.", "Where the moments lie on non-metals, the gap in r²SCAN can be far narrower than a hybrid functional's.", "r²SCAN can choose the wrong magnetic order, or give one to a crystal that really has none."], "caution": "Some of these results are doubtful; see the notes after them.", "structure": {"cell": {"a": 9.915, "b": 12.426, "c": 5.418}, "sites": [["Sr", "4a", 0, 0.1035, 0], ["Sr", "8b", 0.1947, 0.3915, 0.0338], ["As", "4a", 0, 0.3057, 0.5755], ["O", "4a", 0, 0.2945, 0.2637], ["O", "4a", 0, 0.4353, 0.6765], ["O", "8b", 0.1375, 0.2453, 0.7011], ["O", "8b", 0.1619, 0.009, 0.2688]], "relaxed_in": "r²SCAN", "starting_structure": "a calculated one from the Alexandria database"}, "ground_state": {"method": "r²SCAN", "program": "dft", "energy_above_hull_meV_per_atom": 83, "magnetic_order": "antiferromagnetic"}, "notes_on_the_results": {"notes": ["Those differ slightly, which adds to the error of any difference between the runs, and can by itself fail a check.", "The calculation in r²SCAN gave no ordering temperature. The couplings were to be fitted to the energies of collinear orders. 15 runs were made, in cells of up to 40 atoms, of which 4 are left out, for moments that changed their sizes or directions. The k-meshes have 16 to 32 points. The order's distortion, which is averaged out of the structure, is left out of these runs too. It lowers the calculated order, so the model can understate that order's stability and its ordering temperature. That leaves too few to fix the couplings, so there are no values. Spins that turn over or change size with their order don't follow a Heisenberg model.", "The remaining notes are on the crystal's structure and ground state.", "In its magnetic order, a distortion strains the crystal by up to 0.4% and shifts atoms by up to 0.08 Å, which is averaged out in the structure that is given."]}, "run_times": {"this_calculation": ["r²SCAN single point, 13 runs (spin-polarised): from 15 s (40 atoms, 16 k-points) to 42 s (40 atoms, 18 k-points) on 16 vCPUs (Intel Xeon), summing to 5.9 min.", "r²SCAN single point, 2 runs (20 atoms, 32 k-points, spin-polarised): 17 to 22 s each on 4 vCPUs (AMD EPYC).", "r²SCAN single point, 3 runs (20 atoms, 32 k-points, spin-polarised): 87 s to 3.8 min each on 4 vCPUs (AMD EPYC), summing to 6.8 min.", "r²SCAN single point (40 atoms, 16 k-points, spin-polarised): 7.5 min on 16 vCPUs (Intel Xeon).", "Together these used 4.1 vCPU-hours."]}}